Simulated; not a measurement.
{"formula": "Ag2Al2Se3S", "space_group": "C2", "property": "point defect", "of": {"defect": "Si on Al's site"}, "method": {"name": "r²SCAN supercell at one k-point, searched from several starting structures in PBEsol, corrected for its size, and set against HSE06's band edges", "program": "VASP 6.6.1, with our DFT code for the band edges and the permittivity, and pydefect 0.10.1 for the correction", "known_error": "Twenty donors' levels were 0.15 eV from measured ones on average, but the seven deeper than 0.1 eV were 0.4 off and the worst 1.4; formation energies were 0.5 eV off for Schottky and Frenkel pairs, nearly all in halides, and a like calculation of neutral oxygen vacancies was 0.8 eV off."}, "notes": ["Charges from +1 to −1 were calculated, in a supercell of 48 atoms whose images lie 10.9 Å apart. There, at one mean-value k-point, away from Γ, VASP relaxed twelve defect structures with PBEsol, and then, with r²SCAN, the best at each charge that the defect held. A relaxation stops, often at its first step in the second functional, once it is predicted to gain under 4 meV more in the first or 8 meV in the second, and that gain is counted. One that runs out of steps may have up to 50 meV left. The size correction (after Kumagai and Oba) uses a static permittivity of 8.0 to 8.5 by axis.", "The remaining notes are on the crystal's structure and ground state.", "r²SCAN puts Cu's and Ag's filled d levels too high, so such a compound's gap is typically 0.6 to 1.1 eV too narrow, and can close."], "caution": "Some of these results are doubtful; see the notes after them.", "structure": {"cell": {"a": 12.223, "b": 5.982, "c": 5.883, "beta": 118.28}, "sites": [["Ag", "4c", 0.1158, 0, 0.8415], ["Al", "4c", 0.1233, 0.489, 0.3775], ["Se", "2a", 0, 0.7069, 0], ["Se", "4c", 0.2539, 0.7348, 0.7204], ["S", "2b", 0, 0.296, 0.5]], "relaxed_in": "r²SCAN", "starting_structure": "a calculated one from the Open Quantum Materials Database"}, "values": {"host_band_gap_eV": 2.5, "stable_charges": null, "transition_levels": [{"charges": "+1/0", "above_valence_band_eV": null, "below_conduction_band_eV": null}, {"charges": "0/-1", "above_valence_band_eV": null, "below_conduction_band_eV": null}], "formation_energy_with_fermi_level_at_valence_band_top_eV": {"+1": -0.67, "0": null, "-1": 3.82}, "formation_energy_with_fermi_level_in_mid_gap_eV": null, "growth_for_these_energies": {"favours_the_defect": "most", "chemical_potentials_from_elements_at_0_K_eV": {"Si": -0.51, "Al": -1.89}, "in_equilibrium_with": ["elemental Ag", "solid AgAlS₂ from the Materials Project", "solid SiS₂ from the Materials Project"]}, "unpaired_electrons": {"+1": 0, "0": 1, "-1": 0}}, "ground_state": {"method": "r²SCAN", "program": "our DFT code", "energy_above_hull_meV_per_atom": 3, "magnetic_order": "none"}, "notes_on_the_results": {"notes": ["Aligned by the mean electrostatic potential, HSE06's valence-band top lies 0.45 eV below r²SCAN's, and its conduction-band bottom 0.11 eV above r²SCAN's, whose gap is 1.94 eV with the supercell's settings. Unless it is said below, a deep level stays put while those edges move, so its depth changes by that edge's shift.", "At a charge of +1, it has 1 S at 2.17 Å and 3 Se at 2.31 Å, where Al had 1 S at 2.27 Å and 3 Se at 2.39 Å. At a charge of −1, it has 1 S at 2.31 Å, 2 Se at 2.47 Å and 1 Ag at 2.80 Å, where Al had 1 S at 2.27 Å and 3 Se at 2.39 Å (of which 1 Se is now 3.82 Å away), and lies 1.6 Å off the site. At a charge of 0 the defect has the localised electron. 25% of its orbital is on one Si, with 38% in all on three Se and 11% on one S nearby. The Si's bond to S, of 2.17 Å, lengthens by 0.13 Å, and its 3 bonds to Se, of 2.31 Å, lengthen by between 0.11 and 0.18 Å.", "These energies put the crystal 3 meV per atom above its competing phases of other formulas, which is within the functional's error, so it is taken as level with them, which narrows the chemical potentials' range or fixes them.", "The following capture's numbers are only for information, and aren't settled, since the energy of one of its two charges isn't. At a charge of 0 the defect can capture a hole from the valence-band top, which frees 2.18 eV. The atoms then move, by 4.6 amu^½ Å in mass-weighted distance, and give 0.64 eV to phonons, so the emission peaks at 1.53 eV. Of that relaxation, 0.09 eV is the correction for the cell's size, mostly for the ions' polarisation beyond it. The motion and its forces are only those within the cell. By the forces that set off that motion, the phonons' mean energy is 28 meV, and so the Huang–Rhys factor is 23. That makes the band 0.31 eV wide at half its height in the cold, and 0.45 eV at 300 K. The two states' parabolas cross 0.91 eV up, which is the classical barrier to capture without light. Any error in HSE06's gap passes into these energies.", "At a charge of 0 the electron is loosely trapped. In our tests such ones came out up to 1.1 eV deeper than in HSE06, so that charge's energy and levels aren't settled. That charge may be the lowest in mid-gap, so the energy there isn't settled.", "These numbers aren't settled, and are only for information. The charges that came out stable are +1, 0 and −1. With the Fermi level at the valence-band top, the formation energy came out at 1.51 eV at a charge of 0. A localised carrier's energy is from an orbital of the distorted cell without it, and moves with its band edge from r²SCAN to HSE06. Counted from the valence-band top, the runs put the level (+1/0) at 2.18 eV and the level (0/−1) at 2.32 eV. In mid-gap the formation energy came out at 0.58 eV.", "With the Fermi level less than 0.67 eV above the valence-band top its energy is below zero, so it would form until it had pushed the Fermi level back.", "Only the nearest neighbours are listed, so longer bonds may be left out. HSE06 often makes so wide a gap too narrow, by a few tenths of an eV or, in the widest, by over 2 eV, so levels may lie further from one edge or both than is given, and one just inside the true gap may be missed. The edges' error also passes into the formation energies of charged states, and of those with a shallow or localised carrier."]}, "run_times": {"this_property": ["Our DFT code, r²SCAN single point (8 atoms, 60 k-points): 11 s on 4 vCPUs (AMD EPYC).", "Our DFT code, HSE06 single point with band energies (8 atoms, 60 k-points, bands at 3 k-points): 76 s on 16 vCPUs (AMD EPYC).", "Our DFT code, r²SCAN single point with band energies (8 atoms, 5×5×5 k-mesh, bands at 4 k-points): 15 s on 4 vCPUs (AMD EPYC).", "Our DFT code, r²SCAN DFPT Γ-point phonons, permittivity and Born charges with their ground state (8 atoms, 75 k-points, further k-points of its own for the field's response): 47 s on 16 vCPUs (AMD EPYC).", "pydefect, finite-size charge corrections, 17 runs: 2 to 4 s each on 4 vCPUs (AMD EPYC), summing to 46 s.", "Its runs, timed or not, include those on the perfect crystal, and any on an element, but not those behind its hull of competing phases."]}}